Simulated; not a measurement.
{"formula": "CaAg2MgF6", "space_group": "P2_1/c", "property": "Seebeck coefficient against doping and temperature", "of": {"carriers": "holes"}, "method": {"name": "Boltzmann equation at a constant relaxation time, on HSE06's bands with spin–orbit coupling, as our own script fitted them to its levels and r²SCAN's", "program": "The DFT code and BoltzTraP2 26.3.1", "known_error": "In our only tests with gaps over 1 eV in r²SCAN, on three oxides and TiCoSb, whose gaps reach 2.2 eV, it fell short of all 14 measured coefficients, typically by a third. Our checks add no k-points between the lines that a note describes, so a value can occasionally be off by several times what they show, above all where many bands cross near an edge, as in a supercell."}, "notes": ["Each mass is that of one parabolic band with as many holes and the same conductivity or Seebeck coefficient.", "The values without an axis are for grains of all orientations side by side. In so low a symmetry the axes are the conductivity's principal ones, which are found anew at each doping and temperature.", "While one sign of carrier conducts, the coefficient depends on how the relaxation time changes with energy, and not on its length. The second set of values has scattering in proportion to the density of states, which in doped crystals missed measurements by more, nearly always falling short, and sometimes had the wrong sign.", "Doping only moves the Fermi level in the static crystal's bands, which is crude at 10²¹ per cm³. Phonon drag and polarons are left out, and whether the crystal can be so doped or so heated isn't calculated.", "The remaining notes are on the crystal's structure and ground state.", "r²SCAN puts Cu's and Ag's filled d levels too high, so such a compound's gap is typically 1 to 2 eV too narrow, and can close."], "caution": "Some of these results are doubtful; see the notes after them.", "structure": {"cell": {"a": 5.703, "b": 5.812, "c": 9.879, "beta": 124.78}, "sites": [["Ag", "4e", 0.2645, 0.0446, 0.7503], ["Ca", "2a", 0, 0, 0], ["Mg", "2d", 0.5, 0, 0.5], ["F", "4e", 0.1645, 0.0345, 0.2668], ["F", "4e", 0.2759, 0.6937, 0.0524], ["F", "4e", 0.3682, 0.2223, 0.0569]], "relaxed_in": "r²SCAN", "starting_structure": "a calculated one from the Alexandria database"}, "values": {"net_doping_per_cm3": [1e+18, 1e+19, 1e+20, 1e+21], "seebeck_coefficient_microvolt_per_K": {"300 K": [814, 616, 417, 216], "600 K": [876, 677, 479, 281], "900 K": [920, 721, 523, 325]}, "seebeck_coefficient_with_scattering_by_density_of_states_microvolt_per_K": {"300 K": [793, 595, 396, 195], "600 K": [861, 662, 464, 266], "900 K": [914, 716, 517, 320]}, "seebeck_coefficient_by_axis_microvolt_per_K": {"best conducting": {"300 K": [808, 610, 411, 210], "600 K": [872, 673, 475, 277], "900 K": [918, 720, 521, 324]}, "second": {"300 K": [815, 616, 418, 216], "600 K": [856, 658, 459, 259], "900 K": [886, 688, 489, 290]}, "third": {"300 K": [896, 697, 500, 311], "600 K": [971, 773, 575, 376], "900 K": [998, 799, 601, 402]}}, "conductivity_over_relaxation_time_1e18_per_ohm_m_s": {"300 K": [0.001, 0.01, 0.1, 0.94], "600 K": [0.0005, 0.005, 0.05, 0.47], "900 K": [0.00034, 0.0034, 0.034, 0.33]}, "conductivity_over_relaxation_time_by_axis_1e18_per_ohm_m_s": {"best conducting": {"300 K": [0.0019, 0.019, 0.19, 1.7], "600 K": [0.00088, 0.0088, 0.088, 0.83], "900 K": [0.0006, 0.006, 0.06, 0.58]}, "second": {"300 K": [0.0011, 0.011, 0.11, 0.98], "600 K": [0.00049, 0.0049, 0.048, 0.46], "900 K": [0.0003, 0.003, 0.029, 0.28]}, "third": {"300 K": [0.00013, 0.0013, 0.012, 0.12], "600 K": [0.00013, 0.0013, 0.013, 0.13], "900 K": [0.00014, 0.0014, 0.014, 0.14]}}, "fermi_level_below_the_valence_band_top_eV": {"300 K": [-0.2, -0.14, -0.08, -0.02], "600 K": [-0.46, -0.34, -0.22, -0.1], "900 K": [-0.73, -0.55, -0.37, -0.19]}, "conductivity_mass_in_electron_masses": {"300 K": [28, 28, 28, 30], "600 K": [56, 56, 57, 59], "900 K": [82, 82, 82, 84]}, "seebeck_mass_in_electron_masses": {"300 K": [12, 12, 12, 11], "600 K": [9.6, 9.6, 9.6, 9.4], "900 K": [9.0, 9.0, 9.0, 8.9]}, "highest_power_factor_over_relaxation_time_1e10_W_per_m_K2_s": {"300 K": 4.4, "600 K": 3.7, "900 K": 3.5}, "doping_at_that_power_factor_per_cm3": {"300 K": 1e+21, "600 K": 1e+21, "900 K": 1e+21}, "seebeck_coefficient_at_that_power_factor_microvolt_per_K": {"300 K": 216, "600 K": 281, "900 K": 325}, "gap_of_these_bands_eV": 4.2}, "ground_state": {"method": "r²SCAN", "program": "dft", "energy_above_hull_meV_per_atom": 37, "magnetic_order": "none"}, "notes_on_the_results": {"notes": ["The holes are so heavy that they may hop rather than move in bands, which the calculation assumes.", "The bands are r²SCAN's, corrected by a fit to HSE06's own levels at 38 k-points. Near the edges the fit misses a point that is left out of it by about 1 meV, on average.", "The bands have a gap of 4.20 eV, against a gap of 2.69 eV in r²SCAN with spin–orbit coupling.", "Within 0.3 eV of their top, the valence bands have maxima at the zone-boundary point k = (0.5, 0, 0) (one valley, shared by 2 bands), at the zone-boundary point k = (0, 0.5, 0.5) (one valley, shared by 2 bands, 0.09 eV lower), at the zone-boundary point k = (0.5, 0, −0.5) (one valley, 0.17 eV lower), at the zone-boundary point k = (0.5, 0.5, 0) (one valley, 0.20 eV lower) and further off at other points. Here k is in the reciprocal axes of the conventional cell. Valleys with a barrier of under 15 meV between them count as one. Where two bands cross, the interpolation can make the crossing look like a valley.", "The sums count the calculated bands' states within 1.2 eV of the band edges, with BoltzTraP2's limit on the Fermi function's argument (fd._FD_XMAX) set to 60. For the second set, our script finds the mean squared velocity at each energy in bins of 0.005 meV, on up to eight randomly shifted k-meshes.", "BoltzTraP2 interpolated the bands from 454 k-points that symmetry leaves distinct, and misses further points near the edges by about 1 meV. The crystal's lattice planes lie up to 8.1 Å apart, so each k-point near a band edge was put on a line of 12 across the zone, at right angles to those planes. As a check, the sums were repeated with lines of half as many, and with a Fourier series that is smoother from one line to the next, each time with other random shifts. That changes the given tables of Seebeck coefficients and conductivities by 2% or less, with a coefficient's size taken as at least 86 μV/K and at most 500.", "The highest power factor is sought among the dopings of 10¹⁷ to 10²¹ per cm³ that give the coefficient the carriers' own sign, and leave the Fermi level within 0.5 eV of the gap. At 300, 600 and 900 K it is still rising at one of those limits."]}, "run_times": {"this_property": ["r²SCAN+SOC single point with band energies, 5 runs (20 atoms, 36 k-points): from 17 s (bands at 8 k-points) to 59 s (bands at 43 k-points) on 16 vCPUs, summing to 2.9 min.", "Gaussian-process model of a hybrid's correction to the bands, 3 runs: 1 to 3 s each on 4 vCPUs (AMD EPYC), summing to 6 s.", "HSE06+SOC single point with band energies, 4 runs (20 atoms, 18 k-points, light settings): from 95 s (bands at 6 k-points) to 2.9 min (bands at 9 k-points) on 32 vCPUs (Intel Xeon), summing to 8.3 min.", "r²SCAN+SOC single point with band energies, 5 runs (20 atoms, 36 k-points): from 38 s to 84 s (both of those: bands at 65 k-points) on 16 vCPUs (Intel Xeon), summing to 4.9 min.", "BoltzTraP2, band interpolation and Boltzmann transport, 3 runs (20 atoms, 22 bands): from 62 s (454 irreducible k-points) to 69 s (307 irreducible k-points) on 4 vCPUs (AMD EPYC), summing to 3.3 min.", "BoltzTraP2, band interpolation and search for valleys (20 atoms, 22 bands, 134 irreducible k-points): 8 s on 4 vCPUs (AMD EPYC).", "Together these used 6.7 vCPU-hours."]}}